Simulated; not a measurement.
{"step": "CCHCHCHC* → CHCHCHC* + C*", "covered_by": "O*, 6 in the cell, or 5.8 a nm²", "face": "Ir(111)", "about": "Part of a network of reactions for the thermal atomic layer deposition of Ir on itself. The slab was cut from the crystal at rev-vdW-DF2's lattice (a = 3.859 Å), and is 11.1 Å thick, with its lowest 67% of atoms held. In rev-vdW-DF2's tests of this slab with Cl, CO and an adatom, a finer k-mesh than the energies' moved an energy of adsorption by up to 0.02 eV (1.0%), a wider cell (where the site was the same) by 0.05 eV (2.3%), and more held layers by 0.06 eV (2.9%), where the percentages are of those energies' mean size.", "method": "Plane-wave PAW DFT in our DFT code. rev-vdW-DF2 made the structures and vibrations, from starts that learned potentials proposed, and r²SCAN+rVV10, optB88-vdW and RPBE are single points on those structures. optB88-vdW is close kin to rev-vdW-DF2, so their agreement shows little. RPBE has no dispersion, so it binds large fragments too weakly, to the slab and to each other. A star marks what is adsorbed. Energies are electronic, with no zero-point energy unless they say so. PET-MAD ran with D3 dispersion. The slab is Ir96, with its lowest 64 atoms held, in a cell of 1.03 nm² by 27.5 Å, with a dipole correction. Its k-mesh is 2×2 shifted for structures and 3×3 shifted for energies, which are extrapolated from a Gaussian smearing of 0.2 eV. Each energy had a search for lower electronic states. rev-vdW-DF2's also tested for a magnet, and the other methods have spin only where it found one. In a bond or a structure the slab's atoms are marked (s) and the layer's (l), and z is from the slab's highest atom under the layer alone. Atoms count as bonded within 1.22 times the sum of their covalent radii plus 0.1 Å, and hollows of different stacking aren't told apart. Wavenumbers are with the slab held still, so by the reduced mass the stretch of a bond to one of its atoms is too low, by up to about half where that atom is much the lighter. The layer is held still too, so the stretch of a heavy atom's bond to one of its light atoms can be several times too low. The layer's copies are spectators, and whatever the equation names is added to them. Every structure has that same count, which stay whole on the slab but are arranged anew, and its energy is taken against the layer alone, as its own search arranged it, which needn't be the lowest way. What is added can squeeze the spectators into the rest of a small cell, which can cost more than on a wide face at this coverage. Only a metal atom that is added, bare or in a complex, may bond to spectators, and not if one of its ligands is their like. Any other bond to one counts as another species, and so as another step. Whether such a layer would form, or last at a process's temperature, isn't tested here. Each reactant and product is at its lowest found, in a cell of its own with the whole layer.", "the_layer_alone_in_rev-vdW-DF2": {"copies_by_their_bonds": {"O to 3 Ir": 6}}, "search": "The learned potential PET-MAD began 18 scans and 40 guesses with the bonds half made, tried tops in 112 further arrangements of the spectators, and refined the lowest. DFT tried 2 of its lowest paths, and a lower one may exist. Moves between sites, of the spectators too, are taken to be faster than the step.", "known_errors": ["Against 15 barriers of small molecules on Ru, Rh, Ir and NiAl, derived from measurements (three are those of functionals that match molecular beams, one of them RPBE), the mean absolute error was 0.41 eV (46% of the mean size) in rev-vdW-DF2, 0.50 (55%) in r²SCAN+rVV10, 0.35 (39%) in optB88-vdW and 0.16 (18%) in RPBE. On average rev-vdW-DF2 put the 7 from the gas 0.56 eV (77%) too low, the 5 splittings on the surface 0.29 eV (31%) too low and the 3 recombinations 0.28 eV (22%) too high. In rev-vdW-DF2, 29 differences between them of over 0.2 eV (0.87 on average) were 58% off, and 86% had the right sign. So rev-vdW-DF2 missed our pass mark (0.2 eV and 25%, with differences under 50% off and 85% right in sign). RPBE met it. Trends between faces are barely tested. No measured case had a halogen, a precursor or a large ligand, or was on Mo or a silicide.", "That check is of clean faces. Among spectators only two values were checked, water's binding among O on Ru and CO's barrier to burning among O on Rh (with 0.44 of a layer, against the measured 0.5), and the mean absolute error was 0.18 eV (20% of the mean size) in rev-vdW-DF2, 0.33 (37%) in r²SCAN+rVV10, 0.18 (21%) in optB88-vdW and 0.27 (30%) in RPBE. These are too few for a pass.", "A lower arrangement may exist. A fragment that is no step's reactant has seldom had such a start.", "Of 161 random states and tops on covered faces, a search twice as long from another seed found one lower by over 0.1 eV for 29 (18%), by 1.12 eV at most, and only a higher one for 25. It found one for 1 of the 2 that had none.", "In 14 random cases with no spin in the narrower cells, VASP's r²SCAN+rVV10 gave the saddles' heights over their two ends within 0.008 eV of this program's on average (1.0% of their mean size), and 0.04 eV at worst."], "outcome": "The top is a saddle that was converged on DFT's forces, with a negative curvature along its mode. DFT relaxations from its two sides gave the structures before and after it. Those could stop at 0.05 eV/Å, so either may be a shelf and no true minimum.", "top_above_the_reactants_eV": {"covered": {"rev-vdW-DF2": 1.91, "r²SCAN+rVV10": 1.83, "optB88-vdW": 2.0, "RPBE": 2.16, "range": "0.33 eV, 17% of their mean size (0.17 eV without RPBE)"}, "clean": {"rev-vdW-DF2": 1.66, "r²SCAN+rVV10": 1.64, "optB88-vdW": 1.67, "RPBE": 1.72}}, "top_above_the_products_eV": {"covered": {"rev-vdW-DF2": 1.13, "r²SCAN+rVV10": 1.19, "optB88-vdW": 1.19, "RPBE": 1.18, "range": "0.06 eV, 5% of their mean size (0.06 eV without RPBE)"}, "clean": {"rev-vdW-DF2": 1.07, "r²SCAN+rVV10": 1.19, "optB88-vdW": 0.96, "RPBE": 0.98}}, "reaction_energy_eV": {"covered": {"rev-vdW-DF2": 0.79, "r²SCAN+rVV10": 0.64, "optB88-vdW": 0.81, "RPBE": 0.98, "range": "0.34 eV, 42% of their mean size (0.17 eV without RPBE)", "signs": "agree"}, "clean": {"rev-vdW-DF2": 0.59, "r²SCAN+rVV10": 0.45, "optB88-vdW": 0.71, "RPBE": 0.73}}, "rise_of_the_top_from_the_clean_face_eV": {"rev-vdW-DF2": 1.22, "r²SCAN+rVV10": 1.23, "optB88-vdW": 1.27, "RPBE": 1.38, "range": "0.16 eV, 13% of their mean size (0.05 eV without RPBE)", "signs": "agree"}, "rates": {"about": "By transition-state theory, at kT/h over the highest in free energy of the top and the two sides, with no tunnelling, diffusion or count of equivalent paths. Where two fragments meet, a constant is per site, and is to be multiplied by both coverages. The adsorbate's atoms vibrate harmonically on a rigid slab, with imaginary modes and those under 50 cm⁻¹ raised to that, which understates the entropy of what is loosely bound. They leave out the layer's own vibrations and the entropy of its arrangements.", "°C": [200, 300, 400], "forward": {"rev-vdW-DF2_zero_point_change_to_the_top_eV": -0.06, "rev-vdW-DF2_prefactor_over_the_top_at_300_°C_per_s": "1.8e+12", "log10_rate_constant_per_s": {"rev-vdW-DF2": [-7.5, -4.1, -1.6], "r²SCAN+rVV10": [-6.7, -3.3, -1.0], "optB88-vdW": [-8.5, -4.8, -2.3], "RPBE": [-10.1, -6.2, -3.4], "range": [3.4, 2.9, 2.4], "range_without_RPBE": [1.8, 1.5, 1.3]}}, "backward": {"rev-vdW-DF2_zero_point_change_to_the_top_eV": -0.01, "rev-vdW-DF2_prefactor_over_the_top_at_300_°C_per_s": "3.3e+12", "log10_rate_constant_per_s": {"rev-vdW-DF2": [0.6, 2.7, 4.2], "r²SCAN+rVV10": [-0.1, 2.1, 3.7], "optB88-vdW": [-0.1, 2.1, 3.7], "RPBE": [0.1, 2.3, 3.8], "range": [0.7, 0.6, 0.5], "range_without_RPBE": [0.7, 0.6, 0.5]}}}, "in_rev-vdW-DF2": {"apart": {"CCHCHCHC*": "C to 3 Ir (×2)", "C*": "C to 3 Ir", "CHCHCHC*": "C to 3 Ir; C to 1 Ir (×2)"}, "along_the_path": {"before": {"eV_against_the_top_on_the_structures_mesh": -1.95, "parting_C6–C8_Å": 1.41, "bonded": "C to 3 Ir (×2)"}, "top": {"eV_against_the_top_on_the_structures_mesh": 0.0, "parting_C6–C8_Å": 2.71, "bonded": "C to 3 Ir (×2); C to 1 Ir (×2)"}, "after": {"eV_against_the_top_on_the_structures_mesh": -0.05, "parting_C6–C8_Å": 2.88, "bonded": "C to 3 Ir (×2); C to 1 Ir; C to 2 Ir"}}, "at_the_top": {"bonds_to_the_slab_Å": {"C1–Ir(s)": [2.01, 2.01, 2.06], "C2–Ir(s)": [2.26], "C6–Ir(s)": [2.06], "C8–Ir(s)": [1.88, 1.98, 2.01]}, "own_bonds_Å": {"C1–C2": 1.43, "C2–H3": 1.1, "C2–C4": 1.45, "C4–H5": 1.1, "C4–C6": 1.38, "C6–H7": 1.09}, "bader_charge_e": -0.75, "bader_charges_e": {"C1": -0.34, "C2": -0.05, "H3": 0.08, "C4": 0.01, "H5": 0.06, "C6": -0.17, "H7": 0.08, "C8": -0.4}, "work_function_eV": {"the_layer_alone": 6.13, "with_it": 5.43}, "wavenumbers_cm-1": "97i 215 226 324 379 445 493 525 534 587 662 696 762 872 891 955 1141 1192 1257 1334 1438 3017 3031 3050", "to_the_nearest_spectators_Å": ["H7–O(l) 2.70", "C1–O(l) 3.20", "C6–O(l) 3.24"], "structure_Å": "C1 0.00 0.00 1.20; C2 -1.00 -0.51 2.09; H3 -1.59 0.25 2.61; C4 -1.15 -1.87 2.59; H5 -1.59 -1.96 3.59; C6 -0.93 -3.03 1.88; H7 -1.05 -3.98 2.41; C8 1.58 -2.40 1.06; Ir(s) 1.43 -0.74 0.00; Ir(s) 0.07 1.60 0.00; Ir(s) -1.40 -0.70 -0.13; Ir(s) 0.01 -3.12 0.04; Ir(s) 2.86 -3.14 -0.08; O(l) 0.00 -6.18 1.25; O(l) 0.09 3.20 1.27; O(l) -3.97 -3.90 1.21"}}, "doubts": ["Some of these results are doubtful; see the notes after them."], "notes_on_the_results": {"doubts": ["In rev-vdW-DF2 the minimum just after the top is shallow, and lies about 1.07 eV above the products' own states. The way on from there wasn't followed, so the barrier may be too low."]}, "run_times": ["a search for a fragment's layers with the learned potential PET-MAD (114 atoms): 1,346 s on 16 vCPUs (AMD EPYC).", "anneals by molecular dynamics, and relaxations with a learned potential, and not DFT (102 atoms): 136 s on one shared H100.", "relaxations with a learned potential, and not DFT (102 atoms): 1 s on one shared H100.", "rev-vdW-DF2 relaxation of a slab in our DFT code, 4 runs (102 atoms): 75 to 103 s each on 16 vCPUs (AMD EPYC).", "rev-vdW-DF2 single point on a slab in our DFT code, with a search for lower electronic states, 3 runs (102 to 110 atoms): 43 to 709 s each on 16 vCPUs (AMD EPYC, Intel Xeon).", "a search for a fragment's poses with the learned potential PET-MAD (104 atoms): 432 s on 16 vCPUs (AMD EPYC).", "a search for a step's saddles with the learned potential PET-MAD, 2 runs (104 to 110 atoms): 540 to 1,384 s each on 16 vCPUs (AMD EPYC, Intel Xeon).", "a search for a fragment's poses among spectators with the learned potential PET-MAD (110 atoms): 346 s on 16 vCPUs (Intel Xeon).", "rev-vdW-DF2 search for a saddle and its ends in our DFT code, with the learned potential PET-MAD choosing the steps (110 atoms): 1,191 s on 16 vCPUs (Intel Xeon).", "r²SCAN+rVV10 single point on a slab in our DFT code, with a search for lower electronic states, 2 runs (102 to 110 atoms): 228 to 351 s each on 16 vCPUs (AMD EPYC, Intel Xeon).", "optB88-vdW single point on a slab in our DFT code, with a search for lower electronic states, 2 runs (102 to 110 atoms): 60 to 109 s each on 16 vCPUs (AMD EPYC, Intel Xeon).", "RPBE single point on a slab in our DFT code, with a search for lower electronic states, 2 runs (102 to 110 atoms): 61 to 85 s each on 16 vCPUs (AMD EPYC, Intel Xeon).", "rev-vdW-DF2 force constants of an adsorbate by finite differences in our DFT code, 2 runs (110 atoms): 723 to 1,215 s each on 16 vCPUs (Intel Xeon)."]}